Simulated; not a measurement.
{"formula": "HgGeS", "space_group": "Pmmn", "property": "surface energy and work function", "of": {"face": "(0 0 1)", "terminations": ["half a plane of Hg, with Hg at 0.62 Å beneath it as cut", "half a plane of Hg, with GeS at 2.64 Å beneath it as cut"]}, "method": {"name": "r²SCAN+rVV10 on a slab", "program": "dft"}, "notes": ["The cut leaves half of one plane on each side, and a face that ends in a whole plane can have very different values.", "The cut breaks 10.6 Hg–Hg (3.27 Å) and 5.3 Hg–Ge (3.15 Å) bonds per nm², for the two new faces together.", "The slab's two sides differ, so its energy and stress are their means, and any pair of numbers is in the order of the terminations.", "The slab is bare and stoichiometric. A learned potential (PET-OMat) chose its cut and starting positions, from which r²SCAN+rVV10 relaxed it, with its middle held.", "The values leave out spin–orbit coupling."], "caution": "Some of these results are doubtful; see the notes after them.", "values": {"mean_surface_energy_J_per_m2": null, "work_function_eV": null}, "structure": {"origin_choice": 2, "cell": {"a": 3.516, "b": 5.369, "c": 7.551}, "sites": [["Hg", "2a", 0.25, 0.25, 0.0412], ["Ge", "2b", 0.25, 0.75, 0.6125], ["S", "2a", 0.25, 0.25, 0.6069]], "relaxed_in": "r²SCAN+rVV10", "starting_structure": "a calculated one from the Alexandria database", "slab": {"atoms": 24, "thickness_A": 15.1, "surface_cell": {"a": 3.52, "b": 10.74, "gamma": 90.0}}}, "ground_state": {"method": "r²SCAN+rVV10", "program": "dft", "energy_above_hull_meV_per_atom": 83, "magnetic_order": "none"}, "notes_on_the_results": {"notes": ["More than 3.5 Å below the face, neighbouring atoms move 1.2 Å against each other as the slab relaxes, so it may no longer be a piece of this crystal. So its figures are unreliable, and none is given as a value.", "The remaining notes are on the crystal's structure and ground state.", "The crystal's relaxation began in space group P2_1/m with 6 atoms in the primitive cell, and ended within 0.03 Å of the higher symmetry of space group Pmmn."], "on_the_method": {"known_error": "None applies, since it gives no value."}}, "run_times": {"this_property": ["The learned potential PET-OMat, first guess at the structure, which DFT may not use (6 atoms): 8 s on 4 vCPUs (Intel Xeon).", "The learned potential PET-OMat, screening and relaxations of candidate slabs, 3 runs (at most 112 atoms): from 46 s (1 face) to 3.1 min (12 faces) on 16 vCPUs, summing to 5.0 min.", "r²SCAN+rVV10 relaxation in a fixed cell (12 atoms, 77 k-points, cell with vacuum, 4 steps): 48 s on 4 vCPUs (Intel Xeon 6975P-C).", "r²SCAN+rVV10 relaxation in a fixed cell, 2 runs (cell with vacuum): 32 s (30 atoms, 33 k-points, 6 steps) and 2.8 min (24 atoms, 44 k-points, 11 steps) on 16 vCPUs (AMD EPYC).", "r²SCAN+rVV10 single point, 3 runs: from 24 s (6 atoms, 1,584 k-points) to 2.5 min (12 atoms, 176 k-points, cell with vacuum) on 4 vCPUs, summing to 3.4 min.", "r²SCAN+rVV10 single point, 4 runs: from 16 s (6 atoms, 1,856 k-points) to 70 s (12 atoms, 864 k-points) on 16 vCPUs, summing to 3.3 min.", "r²SCAN+rVV10 single point with band energies (12 atoms, 176 k-points, bands at 37 k-points, cell with vacuum): 95 s on 4 vCPUs (Intel Xeon 6975P-C).", "r²SCAN+rVV10 relaxation in a fixed cell, 3 runs (cell with vacuum): from 41 s (12 atoms, 77 k-points, 12 steps) to 4.7 min (30 atoms, 33 k-points, 7 steps) on 16 vCPUs (Intel Xeon), summing to 6.3 min.", "r²SCAN+rVV10 single point, 3 runs (cell with vacuum): from 24 s (12 atoms, 176 k-points) to 84 s (30 atoms, 64 k-points) on 16 vCPUs (Intel Xeon), summing to 2.9 min.", "r²SCAN+rVV10 single point with band energies, 3 runs (30 atoms, bands at 23 k-points, cell with vacuum): from 81 s (64 k-points) to 2.1 min (80 k-points) on 16 vCPUs (Intel Xeon), summing to 5.0 min.", "Together these used 7.2 vCPU-hours.", "These runs were for 6 cuts of its faces together."]}}